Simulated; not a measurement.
{"formula": "Sr3O2(AsO4)", "space_group": "Cmc2_1", "property": "surface energy and band edges", "of": {"face": "(0 2 1)", "terminations": ["half a plane of Sr, with 2 Sr at 0.27 Å and 2 O at 0.36 Å beneath it as cut", "half a plane of Sr, with O at 0.15 Å beneath it as cut"]}, "method": {"name": "r²SCAN on a slab", "program": "dft"}, "notes": ["The cut leaves half of one plane on each side, and a face that ends in a whole plane can have very different values.", "The cut breaks 19.7 Sr–O (2.39 to 2.98 Å) bonds per nm², for the two new faces together.", "The slab's two sides differ, so its energy and stress are their means, and any pair of numbers is in the order of the terminations.", "The slab is bare and stoichiometric. A learned potential (PET-OMat) chose its cut.", "The remaining notes are on the crystal's structure and ground state.", "Where the moments lie on non-metals, the gap in r²SCAN can be far narrower than a hybrid functional's.", "r²SCAN can choose the wrong magnetic order, or give one to a crystal that really has none."], "caution": "Some of these results are doubtful; see the notes after them.", "values": {"mean_surface_energy_J_per_m2": null, "ionisation_energy_eV": null, "electron_affinity_eV": null}, "structure": {"cell": {"a": 9.915, "b": 12.426, "c": 5.418}, "sites": [["Sr", "4a", 0, 0.1035, 0], ["Sr", "8b", 0.1947, 0.3915, 0.0338], ["As", "4a", 0, 0.3057, 0.5755], ["O", "4a", 0, 0.2945, 0.2637], ["O", "4a", 0, 0.4353, 0.6765], ["O", "8b", 0.1375, 0.2453, 0.7011], ["O", "8b", 0.1619, 0.009, 0.2688]], "relaxed_in": "r²SCAN", "starting_structure": "a calculated one from the Alexandria database", "slab": {"atoms": 200, "thickness_A": 20.5, "surface_cell": {"a": 9.59, "b": 16.99, "gamma": 92.2}}}, "ground_state": {"method": "r²SCAN", "program": "dft", "energy_above_hull_meV_per_atom": 83, "magnetic_order": "antiferromagnetic"}, "notes_on_the_results": {"notes": ["Those differ slightly, which adds to the error of any difference between the runs, and can by itself fail a check.", "As cut, the slab has an electric field inside, from a polar cut or from charge that passes between its sides, and it wasn't relaxed. Another termination of this face needn't have one. Such a field tilts a slab's levels, and makes its energy depend on its thickness. So its figures are unreliable, and none is given as a value.", "The remaining notes are on the crystal's structure and ground state.", "In its magnetic order, a distortion strains the crystal by up to 0.4% and shifts atoms by up to 0.08 Å, which is averaged out in the structure that is given."], "on_the_method": {"known_error": "None applies, since it gives no value."}}, "run_times": {"this_property": ["The learned potential PET-OMat, first guess at the structure, which DFT may not use (40 atoms): 16 s on 4 vCPUs (AMD EPYC).", "The learned potential PET-OMat, screening and relaxations of candidate slabs, 7 runs: from 10 s (at most 96 atoms) to 15 min (at most 200 atoms, 6 faces) on 16 vCPUs, summing to 38 min.", "r²SCAN single point, 18 runs (spin-polarised): from 14 s (40 atoms, 16 k-points) to 19 min (120 atoms, 25 k-points, cell with vacuum) on 16 vCPUs, summing to 2.0 h.", "r²SCAN single point, 6 runs (spin-polarised): from 4.2 min (40 atoms, 420 k-points) to 74 min (240 atoms, 20 k-points, cell with vacuum) on 32 vCPUs, summing to 3.5 h.", "r²SCAN relaxation in a fixed cell, 3 runs (4 k-points, spin-polarised, cell with vacuum): from 2.6 min (80 atoms, 5 steps) to 9.4 min (120 atoms, 15 steps) on 16 vCPUs, summing to 20 min.", "r²SCAN relaxation in a fixed cell, 2 runs (9 k-points, spin-polarised, cell with vacuum): 23 min (160 atoms, 7 steps) and 83 min (240 atoms, 13 steps) on 32 vCPUs (Intel Xeon).", "r²SCAN single point with band energies, 2 runs (spin-polarised): 14 s (40 atoms, 12 k-points, bands at 1 k-point) and 20 min (120 atoms, 4 k-points, bands at 14 k-points, cell with vacuum) on 16 vCPUs (Intel Xeon).", "r²SCAN single point with band energies (240 atoms, 20 k-points, bands at 14 k-points, spin-polarised, cell with vacuum): 90 min on 32 vCPUs (Intel Xeon).", "HSE06 single point with band energies (40 atoms, 12 k-points, bands at 6 k-points, spin-polarised): 2.3 min on 32 vCPUs (Intel Xeon).", "HSE06 single point (80 atoms, 4 k-points, spin-polarised, cell with vacuum): 5.3 min on 16 vCPUs (AMD EPYC).", "r²SCAN single point (120 atoms, 6 k-points, spin-polarised, cell with vacuum): 68 min on 16 vCPUs (AMD EPYC).", "Together these used 291 vCPU-hours.", "These runs were for 7 cuts of its faces together."]}}